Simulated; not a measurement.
{"formula": "Ba2AgO", "space_group": "P2_1/c", "property": "band gap", "method": {"name": "HSE06, without phonons or spin–orbit coupling", "program": "dft", "known_error": "In our tests HSE06 closed several narrow gaps, of up to 0.3 eV, and an optical one of 0.75 eV. A zero can also be false where the real crystal has a lower symmetry."}, "notes": ["The calculation keeps the crystal's symmetry, so it could miss a gap that needs orbitals or charges to order, or atoms to pair."], "values": {"band_gap_eV": 0.0}, "structure": {"cell": {"a": 9.592, "b": 7.039, "c": 7.18, "beta": 100.49}, "sites": [["Ba", "4e", 0.0464, 0.2483, 0.0165], ["Ba", "4e", 0.3389, 0.5794, 0.3274], ["Ag", "4e", 0.3744, 0.0733, 0.3814], ["O", "4e", 0.0815, 0.534, 0.2657]], "relaxed_in": "r²SCAN+rVV10", "starting_structure": "a calculated one from the Alexandria database"}, "ground_state": {"method": "r²SCAN+rVV10", "program": "dft", "energy_above_hull_meV_per_atom": 86, "band_gap_eV": 0.0, "magnetic_order": "none"}, "run_times": {"this_property": ["HSE06 single point with band energies (16 atoms, 40 k-points, bands at 9 k-points): 43 s on 32 vCPUs (Intel Xeon).", "HSE06 single point (16 atoms, 40 k-points): 27 s on 32 vCPUs (Intel Xeon).", "Together these used 37 vCPU-minutes."]}}